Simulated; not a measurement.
{"formula": "ScPdGa", "space_group": "Pnma", "property": "phonon-limited electrical resistivity", "method": {"name": "Harmonic phonons and their coupling to the electrons by linear response in r²SCAN, without spin–orbit coupling, and then the Boltzmann equation, whose result our own script scales to the converged plasma energy", "program": "dft", "known_error": "In our tests it gave 0.35 to 1.6 times the measured resistivities of 37 compounds, and typically 0.85 times."}, "notes": ["The mesh of phonons stands for a supercell 12 Å wide. The electrons' smearing of 0.4 eV, with which the phonons were calculated, can hide a weak charge-density wave. For the sums over the Fermi surface, the phonons and their coupling were interpolated onto a much denser mesh.", "The resistivity that is given without an axis is the inverse of the conductivity's mean over directions, the mean free path is a mean too, and the plasma energy a root mean square.", "In our tests on 20 superconductors, λ in r²SCAN was typically 1.5 times the value inferred from experiment."], "caution": "The crystal's structure or ground state is in some doubt; see the notes after the results.", "values": {"resistivity_300K_microohm_cm": 39, "resistivity_by_axis_300K_microohm_cm": {"a": 35, "b": 37, "c": 48}, "resistivity_rise_300K_percent_per_K": 0.35, "resistivity_77K_microohm_cm": 8.2, "resistivity_of_8nm_wire_along_best_of_three_axes_300K_microohm_cm": 43, "current_weighted_mean_free_path_300K_nm": 4.0, "drude_lifetime_300K_fs": 5.8, "electronic_thermal_conductivity_by_wiedemann_franz_300K_W_per_m_K": 19, "plasma_energy_eV": 4.7, "plasma_energy_by_axis_eV": {"a": 5.6, "b": 4.4, "c": 3.7}, "root_mean_square_fermi_speed_1e6_m_per_s": 0.56, "states_of_both_spins_at_fermi_level_per_eV_per_atom": 0.45, "electron_phonon_coupling_lambda": 0.63, "transport_electron_phonon_coupling": 0.75, "phonon_energy_below_which_half_of_the_transport_coupling_lies_meV": 6.6, "phonon_energy_below_which_half_of_the_resistivity_at_77K_lies_meV": 5.6}, "structure": {"cell": {"a": 6.279, "b": 4.373, "c": 7.534}, "sites": [["Sc", "4c", -0.0088, 0.25, 0.2172], ["Pd", "4c", 0.23, 0.25, 0.5877], ["Ga", "4c", 0.299, 0.25, 0.9189]], "relaxed_in": "r²SCAN", "starting_structure": "a calculated one from the Materials Project"}, "ground_state": {"method": "r²SCAN", "program": "dft", "energy_above_hull_meV_per_atom": 0, "magnetic_order": "none"}, "notes_on_the_results": {"notes": ["In μΩ cm, the resistivity is 1207 times the transport coupling, λ_tr, over the square of the plasma energy in eV, times 0.98 for how fully 300 K excites the phonons, and times 0.95 for the rest: the current favours the states that scatter least, and the bands change within kT of the Fermi level. The rise with temperature and the value at 77 K are by Ziman's formula, which at 77 K lay 10 to 80% above the full Boltzmann equation in our tests.", "The wire is a square one along a, the best of three directions at right angles, whose walls scatter every electron diffusely. Wires in other directions may differ: in our two tests on cubic metals, they gave up to 7% more in NiAl, and about twice as much in ReO₃.", "The mean free path isn't scaled to the converged plasma energy, and its convergence with the mesh for the Fermi surface wasn't checked. With an eighth of the points on the mesh for the Fermi surface, the resistivity comes out within 1%, and changes by up to 2% along single directions, and the wire's differs by 2%. The full mesh's density of states is within 3% of the converged one. The phonons' own mesh wasn't refined. At q = (0, 0, 0.5), q = (0, 0.5, 0.5), q = (0.5, 0, 0.5) and q = (0.5, 0.5, 0.5) in the reciprocal axes of the cell that is given, where a distortion would double the primitive cell, the phonons are merely interpolated, so an instability there could be missed. Correcting the interpolated phonons on a finer mesh of k-points moves λ by an estimated 15%, so it is rougher than usual.", "The remaining notes are on the crystal's structure and ground state.", "Learned potentials relaxed some other structures of this formula and put them higher, and DFT didn't calculate them, so one may still be lower."]}, "run_times": {"this_property": ["r²SCAN single point, 2 runs (12 atoms): 10 s (54 k-points) and 15 s (420 k-points) on 4 vCPUs.", "r²SCAN relaxation (12 atoms, 200 k-points, 2 steps): 14 s on 4 vCPUs (AMD EPYC 9R45).", "r²SCAN DFPT electron–phonon coupling with its ground state, Boltzmann resistivity and Eliashberg equations (12 atoms, 216 k-points, 8-point q-mesh, 4,096-point fine k- and q-mesh): 93 min on 60 vCPUs (Intel Xeon).", "Together these used 93 vCPU-hours."]}}